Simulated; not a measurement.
{"formula": "CsTl2In3F12", "space_group": "R-3m", "property": "spin–orbit splittings at the band edges", "method": {"name": "r²SCAN with spin–orbit coupling", "program": "dft", "known_error": "In our tests on 11 semiconductors with no atom heavier than tellurium, r²SCAN's split-off energies were typically 5% under the measured ones (in Carrier and Wei, arXiv:cond-mat/0403409), while its gaps are usually too narrow, and its spin splittings have had only one test against measurement (Sakano et al., arXiv:1205.3005)."}, "notes": ["The bands, and so the gap, were made self-consistent with spin–orbit coupling, with no atom moved.", "The crystal has an inversion, which with time reversal keeps every level twofold, so no band's spins are split.", "Coordinates of k are in the reciprocal axes of the conventional cell.", "The remaining notes are on the crystal's structure and ground state.", "Without spin–orbit coupling, the gap in r²SCAN of a halide of Tl or Pb is typically about 10% too narrow."], "structure": {"cell": {"a": 7.973, "c": 19.254}, "sites": [["Cs", "3a", 0, 0, 0], ["Tl", "6c", 0, 0, 0.3585], ["In", "9d", 0.5, 0, 0.5], ["F", "18h", 0.1232, 0.8768, 0.1448], ["F", "18h", 0.1327, 0.8673, 0.7307]], "relaxed_in": "r²SCAN", "starting_structure": "a calculated one from the Alexandria database"}, "values": {"r²SCAN_gap_without_the_coupling_eV": 4.61, "r²SCAN_gap_with_the_coupling_eV": 4.57, "valence_top_at": "near k = (0.25, 0.25, 0.25)", "conduction_bottom_at": "zone-boundary point k = (0, 0, 1.5)", "valence_spin_splitting_meV": 0, "valence_spin_splitting_coefficient_α_eV_Å": 0, "conduction_spin_splitting_meV": 0, "conduction_spin_splitting_coefficient_α_eV_Å": 0}, "ground_state": {"method": "r²SCAN", "program": "dft", "energy_above_hull_meV_per_atom": 19, "magnetic_order": "none"}, "notes_on_the_results": {"notes": ["Without the coupling, neither edge is a threefold level that lies clear of the other bands, so no split-off energy is given."]}, "run_times": {"this_property": ["r²SCAN+SOC single point with band energies (18 atoms, 3×3×3 k-mesh, with a search for the band edges over many further k-points): 17 s on 16 vCPUs (Intel Xeon)."]}}